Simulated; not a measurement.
{"formula": "Ca2Au7In", "space_group": "P-4m2", "property": "relaxed structure and formation energy", "method": {"name": "r²SCAN", "program": "dft", "known_error": "On alloys and other crystals with few anions or none in our tests, it missed measured formation enthalpies by 0.05 eV per atom and volumes by 1.5% on average. Its competing phases and elements may have used any of our builds. Put on one zero, their energies agreed within 0.13 meV per atom in nine of ten, but about one magnetic run in fifty ended in another state."}, "notes": ["A learned potential took the relaxation's first steps, and DFT finished it. No distortion of lower symmetry was looked for, except any that an order of spins or orbitals brings, so the crystal may be unstable against one.", "The values with spin–orbit coupling rest on a further run, with no atom moved. All the others leave it out.", "The hull is built from a list of measured and predicted phases of these elements, in the same method. Most of those were relaxed by a learned potential and then loosely by DFT, which in a few left the potential's cell as it was.", "In our tests the cohesive energies of 22 transition metals missed by 0.4 eV per atom on average, and a compound carries its elements' errors in proportion.", "The states at the Fermi level are averaged over about 0.1 eV.", "A label such as Au1 counts that element's sites, in the structure's order.", "The formation energy is relative to fcc Ca, fcc Au and tetragonal In.", "Our list of phases has no other structure of this formula, so none was compared."], "caution": "Some of these results are doubtful; see the notes after them.", "structure": {"cell": {"a": 4.025, "c": 13.376}, "sites": [["Ca", "2g", 0, 0.5, 0.241], ["Au", "1a", 0, 0, 0], ["Au", "1b", 0.5, 0.5, 0], ["Au", "1c", 0.5, 0.5, 0.5], ["Au", "2g", 0, 0.5, 0.6521], ["Au", "2g", 0, 0.5, 0.8514], ["In", "1d", 0, 0, 0.5]], "relaxed_in": "r²SCAN", "before_relaxation": {"source": "a calculated one from the Alexandria database", "space_group": "P-4m2", "cell": {"a": 4.043, "c": 13.65}, "sites": [["Ca", "2g", 0, 0.5, 0.2376], ["Au", "1a", 0, 0, 0], ["Au", "1b", 0.5, 0.5, 0], ["Au", "1c", 0.5, 0.5, 0.5], ["Au", "2g", 0, 0.5, 0.6529], ["Au", "2g", 0, 0.5, 0.8512], ["In", "1d", 0, 0, 0.5]]}}, "values": {"formation_energy_eV_per_atom": -0.513, "energy_above_hull_meV_per_atom": 52, "cohesive_energy_eV_per_atom": 3.57, "band_gap_eV": 0.0, "states_at_fermi_level_per_eV_per_atom": 0.31, "unenhanced_sommerfeld_coefficient_mJ_per_K2_per_mol_of_atoms": 0.72, "density_g_per_cm3": 12.06, "volume_Å3_per_atom": 21.67, "magnetic_order": "none", "formation_energy_with_spin_orbit_eV_per_atom": -0.517, "band_gap_with_spin_orbit_eV": 0.0, "states_at_fermi_level_with_spin_orbit_per_eV_per_atom": 0.32, "dimensions_of_bonding": 3, "is_polar": false, "nearest_neighbours_Å": {"Au–Au": 2.67, "Au–In": 2.85, "Ca–Au": 3.1}, "neighbours": {"Ca": "8 Au (4 at 3.10 and 4 at 3.19 Å)", "Au1 and Au2": "8 Au at 2.83 to 2.85 Å", "Au3": "4 In at 2.85 Å and 4 Au at 2.86 Å", "Au4": "3 Au (1 at 2.67 and 2 at 2.86 Å), 2 In at 2.86 Å and 4 Ca at 3.19 Å", "Au5": "5 Au (1 at 2.67 and 4 at 2.83 Å) and 4 Ca at 3.10 Å", "In": "8 Au (4 at 2.85 and 4 at 2.86 Å)"}, "lowest_mixture_of_other_formulas": [{"formula": "Ca2Au7", "space_group": "Cmcm", "share_of_atoms": 0.371, "formation_energy_eV_per_atom": -0.571, "structure_is_by_analogy": true}, {"formula": "CaAu5In", "space_group": "I-4m2", "share_of_atoms": 0.329, "formation_energy_eV_per_atom": -0.465, "structure_is_by_analogy": true}, {"formula": "Ca4Au10In3", "space_group": "Cmce", "share_of_atoms": 0.3, "formation_energy_eV_per_atom": -0.668, "structure_is_from": "the Materials Project"}], "energy_above_that_mixture_meV_per_atom": 52}, "notes_on_the_results": {"notes": ["In a separate calculation of its elastic constants at 0 K, a strain lowered the structure's energy, so it came out mechanically unstable. These values are for it undistorted.", "No lower state came from starting with parallel spins."]}, "run_times": {"relaxation_and_ground_state": ["The learned potential PET-MAD, first guess at the structure, which DFT may not use (10 atoms): 13 s on 4 vCPUs (Intel Xeon).", "r²SCAN single point, 5 runs (10 atoms): from 13 s (144 k-points, light settings) to 36 s (392 k-points) on 4 vCPUs (Intel Xeon), summing to 2.0 min.", "r²SCAN relaxation, 2 runs (10 atoms): 9 s (243 k-points, 5 steps) and 14 s (392 k-points, 4 steps) on 16 vCPUs.", "r²SCAN single point with band energies (10 atoms, 196 k-points, bands at 123 k-points): 10 s on 16 vCPUs (AMD EPYC).", "r²SCAN single point with density of states (10 atoms, 147 k-points, 1,176-point k-mesh for the density of states): 16 s on 16 vCPUs (AMD EPYC).", "r²SCAN+SOC single point with density of states (10 atoms, 147 k-points, 1,176-point k-mesh for the density of states): 38 s on 16 vCPUs (AMD EPYC).", "Together these used 32 vCPU-minutes."]}}